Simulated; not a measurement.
{"formula": "K2NaFeF6", "space_group": "Fm-3m", "property": "Bader charges", "method": {"name": "r²SCAN+U (U = 2.5 eV on Fe), with Bader's analysis of the density", "program": "our DFT code", "known_error": "In our tests on over 100 crystals, our DFT code's and VASP's mean charges of an element differed by 0.01 e in the median, and by about 0.3 e at most, in perchlorates, where our DFT code's match a calculation with all the electrons."}, "notes": ["A Bader charge is not an oxidation state: in a salt it's usually smaller, and in an alloy it also counts how the atoms share the space.", "Our own script averages the atoms' charges, and gives any maximum of the density on a bond between two like atoms of a non-metal or metalloid to those atoms.", "The remaining notes are on the crystal's structure and ground state.", "In our tests on five chlorides and bromides, the gap in r²SCAN with a U was up to 1.5 eV too narrow. We have tested no fluoride, whose gap may be several eV too narrow.", "r²SCAN+U can choose the wrong magnetic order, or give one to a crystal that really has none."], "structure": {"cell": {"a": 8.293}, "sites": [["K", "8c", 0.25, 0.25, 0.25], ["Na", "4a", 0, 0, 0], ["Fe", "4b", 0.5, 0.5, 0.5], ["F", "24e", 0.2666, 0, 0]], "relaxed_in": "r²SCAN+U (U = 2.5 eV on Fe)", "starting_structure": "a calculated one from the Materials Project"}, "values": {"mean_charges_e": {"K": 0.9, "Na": 0.9, "Fe": 2.12, "F": -0.81}, "mean_basin_volumes_Å3": {"K": 19.0, "Na": 7.3, "Fe": 7.0, "F": 15.0}}, "ground_state": {"method": "r²SCAN+U", "program": "our DFT code", "energy_above_hull_meV_per_atom": 0, "magnetic_order": "antiferromagnetic"}, "run_times": {"this_property": ["Our DFT code, r²SCAN+U single point with Bader charges (20 atoms, 216 k-points, spin-polarised): 21 s on 16 vCPUs (AMD EPYC)."]}}